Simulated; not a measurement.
{"formula": "InSnSb", "space_group": "P6_3mc", "property": "orbital make-up of the electronic states", "method": {"name": "r²SCAN+rVV10, with Löwdin's projections of the states", "program": "our DFT code", "known_error": "In our tests on 61 crystals, our DFT code and VASP agreed within 0.05 eV on a centre and 1 point on a share nine times in ten, but another choice of orbitals often changes a share by 10 to 60% of itself, and typically moves a centre by 0.1 eV, or by 0.3 for an early metal's d and 0.7 for a metal's p."}, "notes": ["Our DFT code projects the states on free atoms' orbitals, made orthogonal by Löwdin's method, and our own script averages over energy, so counts and shares are approximate.", "A shell's centre is the mean energy of the middle 80% of its filled states, over all its element's atoms, and its marks are the means around their 10% and 90% points. Its count includes its share of the bonds, so a formally empty shell has one too.", "Energies are from the Fermi level, and states are counted down to −17 eV. A shell may have gaps between its marks, so its centre is a mean and needn't be a level. Weight in a distant band can pull a mark far out, and the centre too.", "Densities of states are of both spins, and are converged to about 5%, except beside narrow peaks and in dips. Those at the Fermi level are averaged over about 0.1 eV, so beside a steep edge they take in its tail.", "The rest of the states lies in shells that aren't named, such as most elements' outer s, or in no orbital, as between the atoms.", "These states are calculated without spin–orbit coupling, which would split In 5p, Sb 5p and Sn 5p."], "structure": {"cell": {"a": 4.259, "c": 11.133}, "sites": [["In", "2b", "1/3", "2/3", 0], ["Sn", "2b", "1/3", "2/3", 0.3216], ["Sb", "2a", 0, 0, 0.1685]], "relaxed_in": "r²SCAN+rVV10", "starting_structure": "a calculated one from the Alexandria database"}, "values": {"filled_shells": {"In 5s": {"electrons_per_atom": 1.4, "centre_eV": -4.92, "lower_mark_eV": -8.8, "upper_mark_eV": -1.3}, "In 5p": {"electrons_per_atom": 1.6, "centre_eV": null, "lower_mark_eV": null, "upper_mark_eV": -0.8}, "Sn 5s": {"electrons_per_atom": 1.5, "centre_eV": -7.12, "lower_mark_eV": -10.7, "upper_mark_eV": -2.4}, "Sn 5p": {"electrons_per_atom": 2.3, "centre_eV": -3.51, "lower_mark_eV": null, "upper_mark_eV": -1.0}, "Sb 5s": {"electrons_per_atom": 1.6, "centre_eV": -9.48, "lower_mark_eV": -11.4, "upper_mark_eV": -4.7}, "Sb 5p": {"electrons_per_atom": 3.4, "centre_eV": -3.12, "lower_mark_eV": -7.0, "upper_mark_eV": -1.1}}, "states_at_the_fermi_level_per_eV_per_atom": 0.36, "mean_states_per_eV_per_atom_in_ranges_from_the_fermi_level": {"−1.5 to 0 eV": 0.36, "−0.3 to 0 eV": 0.29, "0 to 0.3 eV": 0.47, "0 to 1.5 eV": 0.53}, "shares_at_the_fermi_level_percent": {"In 5p": 31, "Sn 5p": 29, "Sb 5p": 18, "In 5s": 7, "Sn 5s": 6, "Sb 5s": 6, "the rest": 3}, "states_at_the_fermi_level_per_eV_per_atom_of_its_element": {"In 5s": 0.075, "In 5p": 0.33, "Sn 5s": 0.067, "Sn 5p": 0.32, "Sb 5s": 0.061, "Sb 5p": 0.19}}, "ground_state": {"method": "r²SCAN+rVV10", "program": "our DFT code", "energy_above_hull_meV_per_atom": 125, "magnetic_order": "none"}, "notes_on_the_results": {"notes": ["Part of In 5p lies far down, among the s bands, which pull its lower mark down to −10.2 eV, and can pull its centre too, which comes out at −4.30 eV, so neither is given as a value.", "Part of Sn 5p lies far down, among the s bands, which pull its lower mark down to −8.7 eV, so that isn't given as a value.", "Within 1.5 eV of the Fermi level the density of states, per eV and atom and averaged over about 0.1 eV, is highest (0.65) at +1.45 eV. Within 1.5 eV of the Fermi level it is lowest (0.19) at −0.60 eV."]}, "run_times": {"this_property": ["Our DFT code, r²SCAN+rVV10 single point with density of states (6 atoms, 400 k-points, 1,944-point k-mesh for the density of states): 19 s on 16 vCPUs (AMD EPYC)."]}}